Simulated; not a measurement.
{"formula": "TiNb2Zn", "space_group": "P4mm", "property": "relaxed structure and formation energy", "method": {"name": "r²SCAN", "program": "dft", "known_error": "On alloys and other crystals with few anions or none in our tests, it missed measured formation enthalpies by 0.05 eV per atom and volumes by 1.5% on average. Its competing phases and elements may have used any of our builds. Put on one zero, their energies agreed within 0.13 meV per atom in nine of ten, but about one magnetic run in fifty ended in another state."}, "notes": ["A learned potential took the relaxation's first steps, and DFT finished it. No distortion of lower symmetry was looked for, except any that an order of spins or orbitals brings, so the crystal may be unstable against one.", "The hull is built from a list of measured and predicted phases of these elements, in the same method. Most of those were relaxed by a learned potential and then loosely by DFT, which in a few left the potential's cell as it was.", "In our tests the cohesive energies of 22 transition metals missed by 0.4 eV per atom on average, and a compound carries its elements' errors in proportion.", "The states at the Fermi level are averaged over about 0.1 eV.", "A label such as Nb1 counts that element's sites, in the structure's order.", "The formation energy is relative to ω-Ti (lower in r²SCAN than its usual form), bcc Nb and hcp Zn.", "Our list of phases has no other structure of this formula, so none was compared."], "caution": "Some of these results are doubtful; see the notes after them.", "values": {"formation_energy_eV_per_atom": -0.072, "energy_above_hull_meV_per_atom": 59, "cohesive_energy_eV_per_atom": 4.83, "band_gap_eV": 0.0, "states_at_fermi_level_per_eV_per_atom": 0.83, "unenhanced_sommerfeld_coefficient_mJ_per_K2_per_mol_of_atoms": 1.96, "density_g_per_cm3": 7.41, "volume_Å3_per_atom": 16.76, "magnetic_order": "antiferromagnetic", "kind_of_order_is_decided_in_this_method": false, "net_moment_μB_per_formula_unit": 0.0, "dimensions_of_bonding": 3, "is_polar": true, "nearest_neighbours_Å": {"Nb–Nb": 2.78, "Ti–Zn": 2.78}, "neighbours": {"Ti": "4 Zn at 2.78 Å, 6 Nb (4 at 2.81, 1 at 3.00 and 1 at 3.01 Å) and 4 Ti at 3.34 Å", "Nb1": "8 Nb (4 at 2.78 and 4 at 3.34 Å), 4 Zn at 2.82 Å and 2 Ti at 3.00 and 3.01 Å", "Nb2": "8 Nb (4 at 2.78 and 4 at 3.34 Å), 4 Ti at 2.81 Å and 2 Zn at 2.99 and 3.02 Å", "Zn": "4 Ti at 2.78 Å and 6 Nb (4 at 2.82, 1 at 2.99 and 1 at 3.02 Å)"}, "shortest_distances_of_other_pairs_Å": {"Zn–Zn": 3.34}, "lowest_mixture_of_other_formulas": [{"formula": "TiZn", "space_group": "P4/mmm", "share_of_atoms": 0.5, "formation_energy_eV_per_atom": -0.263, "structure_is_by_analogy": true}, {"formula": "Nb", "share_of_atoms": 0.5}], "energy_above_that_mixture_meV_per_atom": 59}, "structure": {"cell": {"a": 3.339, "c": 6.011}, "sites": [["Ti", "1a", 0, 0, 0], ["Nb", "1a", 0, 0, 0.4987], ["Nb", "1b", 0.5, 0.5, 0.2547], ["Zn", "1b", 0.5, 0.5, 0.7565]], "relaxed_in": "r²SCAN", "before_relaxation": {"source": "a calculated one from the Alexandria database", "space_group": "P4mm", "cell": {"a": 3.371, "c": 6.005}, "sites": [["Ti", "1a", 0, 0, 0], ["Nb", "1a", 0, 0, 0.4952], ["Nb", "1b", 0.5, 0.5, 0.2514], ["Zn", "1b", 0.5, 0.5, 0.7546]]}}, "notes_on_the_results": {"notes": ["The magnetic order is undecided, since the lowest states are too close to rank with confidence. Only some starts reach its moments, and DFT often gives such a metal moments that the real one lacks, so this one's may not be real."]}, "run_times": {"relaxation_and_ground_state": ["The learned potential PET-MAD, first guess at the structure, which DFT may not use (4 atoms): 14 s on 4 vCPUs (AMD EPYC).", "r²SCAN single point, 16 runs: from 5 s (4 atoms, 512 k-points, light settings) to 25 s (8 atoms, 256 k-points, spin-polarised, light settings) on 4 vCPUs (AMD EPYC), summing to 3.4 min.", "r²SCAN single point (8 atoms, 1,568 k-points, spin-polarised): 24 s on 16 vCPUs (Intel Xeon).", "r²SCAN relaxation, 2 runs (4 atoms, 512 k-points, spin-polarised, 6 steps): 18 to 27 s each on 4 vCPUs (AMD EPYC).", "r²SCAN relaxation, 2 runs (4 atoms, 5 steps): 12 s (3,150 k-points) and 14 s (3,136 k-points) on 16 vCPUs (AMD EPYC).", "r²SCAN single point with band energies (8 atoms, 1,568 k-points, bands at 153 k-points, spin-polarised): 30 s on 16 vCPUs (AMD EPYC).", "Together these used 39 vCPU-minutes."]}}